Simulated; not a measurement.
{"material": "amorphous Al₀.₈Ta₀.₂O₁.₇ on 4H-SiC", "family": "amorphous insulators on GaN and silicon carbide", "design": {"channel": "4H-SiC", "host": "Al", "guest": "Ta", "share": 0.2, "nitrogen": 0}, "what": "one periodic stack of amorphous Al₀.₈Ta₀.₂O₁.₇ and 4H-SiC(0001), with two interfaces", "formula": "Al32Ta8C120H24O80Si120", "method": "Quenched from the melt with the learned potential PET-MAD, and partly relaxed in r²SCAN with the channel's inner planes held. The barriers use this stack's line-up, HSE06 edges for the channel, and dielectric-dependent PBE0 edges for the vibrating glass. The channel is two mirrored halves, whose backs are capped with hydrogen and face each other across a gap.", "check_against_measurements": {"summary": "Barriers for holes were compared with 18 photoemission values from three groups, mostly of simple oxides on GaN. A change of insulator within one group's values was 0.63 eV off, against 1.03 eV for predicting no change, but among the metal oxides alone it was hardly better than predicting no change. Barriers for electrons failed the same check (1.6 eV off, no better than no change), and oxynitrides, the interface's own dipole and the other properties are unchecked.", "properties": {"barrier for holes": {"bar": "missed, with an error in a change of 0.63 eV, where 0.5 was allowed and predicting no change gives 1.03", "least_change_taken_as_resolved": "0.65 eV"}}, "failed": {"barrier for electrons": "an error in a change of 1.63 eV, against a bar of 0.50 and 1.60 for predicting no change"}}, "known_limit": "Against 12 measured cases on GaN and SiC, ten of this method's conduction edges were within about 0.8 eV, as often high as low. MgO's was about 3 eV too low, and that of an oxide of Al and Ti 1.5 eV too high. So a change in the barrier for electrons between insulators was no better than predicting none.", "caveats": ["By our own rule, a cell is partly crystallised if its cations' strongest Bragg peak is over half a perfect crystal's. Glassy ones have 0.15 to 0.4 of it, and some lie between.", "The hybrid's gaps of these glasses can miss those of real films by about 2 eV either way. Silica's is 9.9 eV against a measured 8.9 (Afanas'ev and Stesmans, 2000), and MgO's barriers on GaN are 2.3 eV for holes and 0.1 for electrons, against a measured 1.2 and 2.8 (Supardan and colleagues, 2019)."], "against_photoemission": "This very pair wasn't compared. In the check's Al₂O₃ on 4H-SiC, the insulator's conduction edge over the channel's valence edge is 0.82 eV below one group's measured value, and the barrier for holes is 0.71 eV above one group's measured value. This design may miss by another amount.", "quench_ps": 13.8, "partly_crystallised": false, "strongest_bragg_peak_of_the_cations": 0.221, "barriers_ev": {"electrons": 1.462, "holes": 2.494}, "r2scan_gap_at_one_k_point_ev": 2.736, "largest_force_left_ev_angstrom": 0.057, "structure_from_learned_potential": {"lattice_angstrom": [[9.228, 5.328, 0.0], [-9.228, 5.328, 0.0], [0.0, 0.0, 44.793]], "sites_fractional": [["Si", 0.003, 0.5036, 0.6125], ["Si", 0.1656, 0.8367, 0.6118], ["Si", 0.997, 0.0107, 0.6134], ["Si", 0.1712, 0.3394, 0.611], ["Si", 0.3424, 0.67, 0.6127], ["Si", 0.3314, 0.1653, 0.611], ["Si", 0.5003, 0.5001, 0.6093], ["Si", 0.6683, 0.8315, 0.6112], ["Si", 0.4999, 0.9954, 0.6137], ["Si", 0.657, 0.3286, 0.6131], ["Si", 0.8346, 0.6663, 0.6108], ["Si", 0.8291, 0.1717, 0.6109], ["C", 0.1707, 0.6704, 0.5992], ["C", 0.3343, 0.9996, 0.5985], ["C", 0.1659, 0.1686, 0.598], ["C", 0.3352, 0.5034, 0.5967], ["C", 0.5036, 0.8341, 0.5975], ["C", 0.4957, 0.3321, 0.5968], ["C", 0.6689, 0.6665, 0.597], ["C", 0.8309, 0.0025, 0.598], ["C", 0.661, 0.1657, 0.5979], ["C", 0.8323, 0.4974, 0.5988], ["C", 0.9991, 0.8391, 0.5989], ["C", 0.0019, 0.337, 0.5982], ["Si", 0.1677, 0.6674, 0.5562], ["Si", 0.3339, 0.9998, 0.5559], ["Si", 0.1663, 0.1667, 0.5556], ["Si", 0.3334, 0.5007, 0.5551], ["Si", 0.5006, 0.8337, 0.5556], ["Si", 0.4992, 0.3327, 0.5552], ["Si", 0.6672, 0.6668, 0.555], ["Si", 0.8328, 0.0002, 0.5557], ["Si", 0.665, 0.1661, 0.5559], ["Si", 0.8329, 0.4989, 0.5561], ["Si", 0.9998, 0.835, 0.556], ["Si", 0.0003, 0.3343, 0.5557], ["C", 0.1667, 0.5, 0.5416], ["C", 0.3333, 0.8333, 0.5416], ["C", 0.1667, 1.0, 0.5416], ["C", 0.3333, 0.3333, 0.5416], ["C", 0.5, 0.6667, 0.5416], ["C", 0.5, 0.1667, 0.5416], ["C", 0.6667, 0.5, 0.5416], ["C", 0.8333, 0.8333, 0.5416], ["C", 0.6667, 1.0, 0.5416], ["C", 0.8333, 0.3333, 0.5416], ["C", 0.0, 0.6667, 0.5416], ["C", 0.0, 0.1667, 0.5416], ["Si", 0.1667, 0.5, 0.4994], ["Si", 0.3333, 0.8333, 0.4994], ["Si", 0.1667, 1.0, 0.4994], ["Si", 0.3333, 0.3333, 0.4994], ["Si", 0.5, 0.6667, 0.4994], ["Si", 0.5, 0.1667, 0.4994], ["Si", 0.6667, 0.5, 0.4994], ["Si", 0.8333, 0.8333, 0.4994], ["Si", 0.6667, 1.0, 0.4994], ["Si", 0.8333, 0.3333, 0.4994], ["Si", 0.0, 0.6667, 0.4994], ["Si", 0.0, 0.1667, 0.4994], ["C", 0.1667, 0.6667, 0.4853], ["C", 0.3333, 0.0, 0.4853], ["C", 0.1667, 0.1667, 0.4853], ["C", 0.3333, 0.5, 0.4853], ["C", 0.5, 0.8333, 0.4853], ["C", 0.5, 0.3333, 0.4853], ["C", 0.6667, 0.6667, 0.4853], ["C", 0.8333, 0.0, 0.4853], ["C", 0.6667, 0.1667, 0.4853], ["C", 0.8333, 0.5, 0.4853], ["C", 0.0, 0.8333, 0.4853], ["C", 0.0, 0.3333, 0.4853], ["Si", 0.1667, 0.6667, 0.4431], ["Si", 0.3333, 0.0, 0.4431], ["Si", 0.1667, 0.1667, 0.4431], ["Si", 0.3333, 0.5, 0.4431], ["Si", 0.5, 0.8333, 0.4431], ["Si", 0.5, 0.3333, 0.4431], ["Si", 0.6667, 0.6667, 0.4431], ["Si", 0.8333, 0.0, 0.4431], ["Si", 0.6667, 0.1667, 0.4431], ["Si", 0.8333, 0.5, 0.4431], ["Si", 0.0, 0.8333, 0.4431], ["Si", 0.0, 0.3333, 0.4431], ["C", 1.0, 0.5, 0.4292], ["C", 0.1667, 0.8333, 0.4292], ["C", 0.0, 0.0, 0.4292], ["C", 0.1667, 0.3333, 0.4292], ["C", 0.3333, 0.6667, 0.4292], ["C", 0.3333, 0.1667, 0.4292], ["C", 0.5, 0.5, 0.4292], ["C", 0.6667, 0.8333, 0.4292], ["C", 0.5, 1.0, 0.4292], ["C", 0.6667, 0.3333, 0.4292], ["C", 0.8333, 0.6667, 0.4292], ["C", 0.8333, 0.1667, 0.4292], ["Si", 1.0, 0.5, 0.387], ["Si", 0.1667, 0.8333, 0.387], ["Si", 0.0, 0.0, 0.387], ["Si", 0.1667, 0.3333, 0.387], ["Si", 0.3333, 0.6667, 0.387], ["Si", 0.3333, 0.1667, 0.387], ["Si", 0.5, 0.5, 0.387], ["Si", 0.6667, 0.8333, 0.387], ["Si", 0.5, 1.0, 0.387], ["Si", 0.6667, 0.3333, 0.387], ["Si", 0.8333, 0.6667, 0.387], ["Si", 0.8333, 0.1667, 0.387], ["C", 0.1667, 0.6667, 0.3729], ["C", 0.3333, 0.0, 0.3729], ["C", 0.1667, 0.1667, 0.3729], ["C", 0.3333, 0.5, 0.3729], ["C", 0.5, 0.8333, 0.3729], ["C", 0.5, 0.3333, 0.3729], ["C", 0.6667, 0.6667, 0.3729], ["C", 0.8333, 0.0, 0.3729], ["C", 0.6667, 0.1667, 0.3729], ["C", 0.8333, 0.5, 0.3729], ["C", 0.0, 0.8333, 0.3729], ["C", 0.0, 0.3333, 0.3729], ["H", 0.1667, 0.6667, 0.349], ["H", 0.3333, 0.0, 0.349], ["H", 0.1667, 0.1667, 0.349], ["H", 0.3333, 0.5, 0.349], ["H", 0.5, 0.8333, 0.349], ["H", 0.5, 0.3333, 0.349], ["H", 0.6667, 0.6667, 0.349], ["H", 0.8333, 0.0, 0.349], ["H", 0.6667, 0.1667, 0.349], ["H", 0.8333, 0.5, 0.349], ["H", 0.0, 0.8333, 0.349], ["H", 0.0, 0.3333, 0.349], ["Si", 0.9948, 0.4959, 0.9987], ["Si", 0.1718, 0.8341, 0.9985], ["Si", 0.0019, 0.0002, 0.9995], ["Si", 0.1647, 0.3331, 0.0001], ["Si", 0.3337, 0.6652, 0.9989], ["Si", 0.3314, 0.1713, 0.9991], ["Si", 0.5046, 0.5005, 0.9989], ["Si", 0.666, 0.8303, 0.999], ["Si", 0.5014, 0.0021, 0.0001], ["Si", 0.6608, 0.3293, 0.0036], ["Si", 0.8337, 0.666, 0.9994], ["Si", 0.8306, 0.1674, 0.0016], ["C", 0.1648, 0.6633, 0.0124], ["C", 0.3344, 0.0039, 0.0129], ["C", 0.1667, 0.1675, 0.0146], ["C", 0.3362, 0.5008, 0.0125], ["C", 0.499, 0.8332, 0.0133], ["C", 0.4965, 0.3335, 0.0146], ["C", 0.6669, 0.6656, 0.0143], ["C", 0.8325, 0.9993, 0.0131], ["C", 0.664, 0.1645, 0.0158], ["C", 0.8316, 0.498, 0.014], ["C", 0.003, 0.8324, 0.0128], ["C", 0.9989, 0.3341, 0.0142], ["Si", 0.166, 0.6658, 0.0555], ["Si", 0.3332, 0.0009, 0.0557], ["Si", 0.1668, 0.1666, 0.0562], ["Si", 0.3344, 0.5006, 0.0556], ["Si", 0.4998, 0.8331, 0.0558], ["Si", 0.4987, 0.3335, 0.0566], ["Si", 0.6665, 0.6663, 0.0561], ["Si", 0.8332, 0.9996, 0.0558], ["Si", 0.6659, 0.1657, 0.0572], ["Si", 0.8336, 0.5002, 0.0563], ["Si", 0.0008, 0.8333, 0.0555], ["Si", 1.0, 0.3338, 0.0563], ["C", 0.1667, 0.5, 0.0701], ["C", 0.3333, 0.8333, 0.0701], ["C", 0.1667, 1.0, 0.0701], ["C", 0.3333, 0.3333, 0.0701], ["C", 0.5, 0.6667, 0.0701], ["C", 0.5, 0.1667, 0.0701], ["C", 0.6667, 0.5, 0.0701], ["C", 0.8333, 0.8333, 0.0701], ["C", 0.6667, 1.0, 0.0701], ["C", 0.8333, 0.3333, 0.0701], ["C", 0.0, 0.6667, 0.0701], ["C", 0.0, 0.1667, 0.0701], ["Si", 0.1667, 0.5, 0.1124], ["Si", 0.3333, 0.8333, 0.1124], ["Si", 0.1667, 1.0, 0.1124], ["Si", 0.3333, 0.3333, 0.1124], ["Si", 0.5, 0.6667, 0.1124], ["Si", 0.5, 0.1667, 0.1124], ["Si", 0.6667, 0.5, 0.1124], ["Si", 0.8333, 0.8333, 0.1124], ["Si", 0.6667, 1.0, 0.1124], ["Si", 0.8333, 0.3333, 0.1124], ["Si", 0.0, 0.6667, 0.1124], ["Si", 0.0, 0.1667, 0.1124], ["C", 0.1667, 0.6667, 0.1265], ["C", 0.3333, 0.0, 0.1265], ["C", 0.1667, 0.1667, 0.1265], ["C", 0.3333, 0.5, 0.1265], ["C", 0.5, 0.8333, 0.1265], ["C", 0.5, 0.3333, 0.1265], ["C", 0.6667, 0.6667, 0.1265], ["C", 0.8333, 0.0, 0.1265], ["C", 0.6667, 0.1667, 0.1265], ["C", 0.8333, 0.5, 0.1265], ["C", 0.0, 0.8333, 0.1265], ["C", 0.0, 0.3333, 0.1265], ["Si", 0.1667, 0.6667, 0.1686], ["Si", 0.3333, 0.0, 0.1686], ["Si", 0.1667, 0.1667, 0.1686], ["Si", 0.3333, 0.5, 0.1686], ["Si", 0.5, 0.8333, 0.1686], ["Si", 0.5, 0.3333, 0.1686], ["Si", 0.6667, 0.6667, 0.1686], ["Si", 0.8333, 0.0, 0.1686], ["Si", 0.6667, 0.1667, 0.1686], ["Si", 0.8333, 0.5, 0.1686], ["Si", 0.0, 0.8333, 0.1686], ["Si", 0.0, 0.3333, 0.1686], ["C", 1.0, 0.5, 0.1826], ["C", 0.1667, 0.8333, 0.1826], ["C", 0.0, 0.0, 0.1826], ["C", 0.1667, 0.3333, 0.1826], ["C", 0.3333, 0.6667, 0.1826], ["C", 0.3333, 0.1667, 0.1826], ["C", 0.5, 0.5, 0.1826], ["C", 0.6667, 0.8333, 0.1826], ["C", 0.5, 1.0, 0.1826], ["C", 0.6667, 0.3333, 0.1826], ["C", 0.8333, 0.6667, 0.1826], ["C", 0.8333, 0.1667, 0.1826], ["Si", 1.0, 0.5, 0.2248], ["Si", 0.1667, 0.8333, 0.2248], ["Si", 0.0, 0.0, 0.2248], ["Si", 0.1667, 0.3333, 0.2248], ["Si", 0.3333, 0.6667, 0.2248], ["Si", 0.3333, 0.1667, 0.2248], ["Si", 0.5, 0.5, 0.2248], ["Si", 0.6667, 0.8333, 0.2248], ["Si", 0.5, 1.0, 0.2248], ["Si", 0.6667, 0.3333, 0.2248], ["Si", 0.8333, 0.6667, 0.2248], ["Si", 0.8333, 0.1667, 0.2248], ["C", 0.1667, 0.6667, 0.2389], ["C", 0.3333, 0.0, 0.2389], ["C", 0.1667, 0.1667, 0.2389], ["C", 0.3333, 0.5, 0.2389], ["C", 0.5, 0.8333, 0.2389], ["C", 0.5, 0.3333, 0.2389], ["C", 0.6667, 0.6667, 0.2389], ["C", 0.8333, 0.0, 0.2389], ["C", 0.6667, 0.1667, 0.2389], ["C", 0.8333, 0.5, 0.2389], ["C", 0.0, 0.8333, 0.2389], ["C", 0.0, 0.3333, 0.2389], ["H", 0.1667, 0.6667, 0.2628], ["H", 0.3333, 0.0, 0.2628], ["H", 0.1667, 0.1667, 0.2628], ["H", 0.3333, 0.5, 0.2628], ["H", 0.5, 0.8333, 0.2628], ["H", 0.5, 0.3333, 0.2628], ["H", 0.6667, 0.6667, 0.2628], ["H", 0.8333, 0.0, 0.2628], ["H", 0.6667, 0.1667, 0.2628], ["H", 0.8333, 0.5, 0.2628], ["H", 0.0, 0.8333, 0.2628], ["H", 0.0, 0.3333, 0.2628], ["Al", 0.5266, 0.4417, 0.7804], ["Al", 0.6705, 0.6427, 0.6682], ["Al", 0.5052, 0.7821, 0.871], ["O", 0.3342, 0.1987, 0.9614], ["O", 0.0206, 0.0141, 0.9638], ["Al", 0.8655, 0.0895, 0.6721], ["Ta", 0.0467, 0.8916, 0.8436], ["O", 0.4999, 0.1051, 0.8885], ["Al", 0.1261, 0.1907, 0.8189], ["O", 0.6781, 0.8136, 0.8576], ["O", 0.6458, 0.4863, 0.6905], ["O", 0.6333, 0.5508, 0.7481], ["O", 0.9017, 0.6061, 0.7576], ["O", 0.7474, 0.2361, 0.8011], ["Ta", 0.2488, 0.4944, 0.7778], ["O", 0.9664, 0.4759, 0.9615], ["O", 0.3759, 0.6696, 0.6488], ["O", 0.8233, 0.1831, 0.6466], ["O", 0.6722, 0.3174, 0.7313], ["O", 0.0128, 0.2405, 0.6904], ["O", 0.5007, 0.0015, 0.9627], ["Ta", 0.5833, 0.0522, 0.8198], ["O", 0.8542, 0.8079, 0.7993], ["O", 0.4335, 0.8242, 0.7066], ["O", 0.9926, 0.0519, 0.6498], ["O", 0.1242, 0.785, 0.7909], ["O", 0.3224, 0.1549, 0.6482], ["O", 0.5277, 0.4969, 0.9611], ["O", 0.7748, 0.4067, 0.862], ["O", 0.3815, 0.5435, 0.7467], ["O", 0.681, 0.6606, 0.9082], ["Al", 0.5324, 0.8451, 0.6736], ["Al", 0.5542, 0.6483, 0.7322], ["O", 0.0144, 0.5214, 0.6496], ["Ta", 0.4666, 0.1396, 0.7396], ["O", 0.7117, 0.0762, 0.857], ["Al", 0.2727, 0.7981, 0.816], ["Al", 0.8041, 0.9909, 0.8395], ["O", 0.2555, 0.2941, 0.8481], ["Al", 0.3515, 0.513, 0.6732], ["O", 0.9742, 0.0128, 0.8544], ["Al", 0.1434, 0.1747, 0.9463], ["O", 0.5358, 0.8819, 0.9065], ["O", 0.3406, 0.3444, 0.6882], ["Al", 0.8972, 0.2229, 0.7848], ["O", 0.4084, 0.9622, 0.7988], ["Al", 0.2744, 0.9955, 0.6749], ["O", 0.4511, 0.2635, 0.7671], ["O", 0.8443, 0.0807, 0.7574], ["O", 0.4384, 0.8855, 0.8494], ["Al", 0.032, 0.42, 0.6826], ["O", 0.929, 0.5444, 0.8103], ["O", 0.1529, 0.8407, 0.6488], ["Al", 0.1613, 0.2033, 0.676], ["Al", 0.499, 0.3338, 0.9398], ["Al", 0.1476, 0.9469, 0.7754], ["O", 0.4343, 0.1431, 0.6967], ["Al", 0.0477, 0.5906, 0.7778], ["O", 0.4143, 0.2984, 0.9024], ["Al", 0.6853, 0.6763, 0.9454], ["O", 0.6381, 0.3095, 0.9668], ["O", 0.2125, 0.5372, 0.694], ["O", 0.5692, 0.0468, 0.7477], ["O", 0.2674, 0.8285, 0.9051], ["O", 0.8103, 0.1851, 0.9659], ["Al", 0.8424, 0.6379, 0.7944], ["Al", 0.7089, 0.6729, 0.8709], ["Al", 0.6804, 0.9844, 0.7338], ["O", 0.3895, 0.6035, 0.8646], ["O", 0.5084, 0.506, 0.6463], ["Al", 0.3255, 0.9439, 0.874], ["O", 0.3367, 0.674, 0.9615], ["Ta", 0.3639, 0.8383, 0.9398], ["O", 0.1839, 0.8199, 0.8473], ["O", 0.0005, 0.9247, 0.7513], ["O", 0.9429, 0.1474, 0.8152], ["Al", 0.2399, 0.2026, 0.8838], ["O", 0.6764, 0.9525, 0.807], ["O", 0.7129, 0.9849, 0.6945], ["O", 0.1589, 0.3263, 0.9644], ["O", 0.5507, 0.2168, 0.8361], ["O", 0.6707, 0.8159, 0.6484], ["O", 0.8234, 0.6617, 0.9635], ["O", 0.5684, 0.4859, 0.8579], ["O", 0.6749, 0.8214, 0.7464], ["Ta", 0.7769, 0.5093, 0.7231], ["O", 0.5381, 0.6564, 0.6925], ["Al", 0.9947, 0.6749, 0.6738], ["O", 0.1926, 0.6327, 0.7511], ["Al", 0.2552, 0.7007, 0.7154], ["O", 0.4274, 0.5034, 0.8031], ["O", 0.8347, 0.6644, 0.648], ["Al", 0.8388, 0.9103, 0.7689], ["O", 0.2466, 0.625, 0.8067], ["O", 0.1416, 0.0339, 0.8085], ["O", 0.6642, 0.3681, 0.917], ["O", 0.118, 0.1812, 0.9096], ["O", 0.2657, 0.9942, 0.7448], ["Al", 0.7616, 0.3899, 0.8218], ["Al", 0.4051, 0.4799, 0.8433], ["O", 0.6758, 0.4793, 0.8028], ["Ta", 0.5838, 0.3189, 0.8743], ["O", 0.4866, 0.9639, 0.6499], ["Al", 0.6437, 0.0646, 0.8933], ["O", 0.0239, 0.4046, 0.7746], ["O", 0.6595, 0.8089, 0.9632], ["O", 0.184, 0.2981, 0.7862], ["O", 0.1922, 0.3558, 0.6475], ["O", 0.7931, 0.2105, 0.9101], ["O", 0.882, 0.7239, 0.8556], ["O", 0.1593, 0.7952, 0.7007], ["O", 0.2162, 0.0322, 0.8709], ["O", 0.9334, 0.5038, 0.6998], ["Al", 0.0591, 0.8844, 0.7173], ["O", 0.6202, 0.3137, 0.6481], ["Al", 0.4901, 0.3157, 0.6737], ["Ta", 0.7998, 0.3247, 0.9414], ["O", 0.8956, 0.7307, 0.7012], ["O", 0.1431, 0.0352, 0.6927], ["O", 0.2094, 0.8382, 0.9627]]}, "structure_after_r2scan": {"lattice_angstrom": [[9.228, 5.328, 0.0], [-9.228, 5.328, 0.0], [0.0, 0.0, 44.793]], "sites_fractional": [["Si", 0.0038, 0.503, 0.6127], ["Si", 0.1649, 0.8353, 0.6116], ["Si", 0.9981, 0.0098, 0.6132], ["Si", 0.1722, 0.3386, 0.611], ["Si", 0.3425, 0.6694, 0.6129], ["Si", 0.3322, 0.1652, 0.6108], ["Si", 0.5006, 0.4995, 0.6091], ["Si", 0.6687, 0.8316, 0.6112], ["Si", 0.4978, 0.9947, 0.6141], ["Si", 0.6583, 0.3285, 0.6131], ["Si", 0.8351, 0.6665, 0.6111], ["Si", 0.8296, 0.1704, 0.6112], ["C", 0.171, 0.6696, 0.5991], ["C", 0.3338, 0.999, 0.5984], ["C", 0.1669, 0.1684, 0.5979], ["C", 0.3356, 0.5031, 0.5968], ["C", 0.5036, 0.8346, 0.5979], ["C", 0.4968, 0.332, 0.5967], ["C", 0.6692, 0.6665, 0.597], ["C", 0.8318, 0.0021, 0.598], ["C", 0.6614, 0.1648, 0.5983], ["C", 0.8332, 0.4976, 0.5991], ["C", 0.9991, 0.8384, 0.5988], ["C", 0.0022, 0.336, 0.5985], ["Si", 0.1679, 0.6671, 0.5562], ["Si", 0.3339, 0.9997, 0.5559], ["Si", 0.1664, 0.1667, 0.5556], ["Si", 0.3335, 0.5007, 0.5551], ["Si", 0.5007, 0.8339, 0.5558], ["Si", 0.4992, 0.3326, 0.5552], ["Si", 0.6673, 0.6668, 0.5551], ["Si", 0.8329, 0.0001, 0.5557], ["Si", 0.6649, 0.1657, 0.5561], ["Si", 0.8331, 0.4988, 0.5562], ["Si", 0.9997, 0.8348, 0.556], ["Si", 0.0004, 0.3342, 0.5559], ["C", 0.1667, 0.5, 0.5416], ["C", 0.3333, 0.8333, 0.5416], ["C", 0.1667, 1.0, 0.5416], ["C", 0.3333, 0.3333, 0.5416], ["C", 0.5, 0.6667, 0.5416], ["C", 0.5, 0.1667, 0.5416], ["C", 0.6667, 0.5, 0.5416], ["C", 0.8333, 0.8333, 0.5416], ["C", 0.6667, 1.0, 0.5416], ["C", 0.8333, 0.3333, 0.5416], ["C", 0.0, 0.6667, 0.5416], ["C", 0.0, 0.1667, 0.5416], ["Si", 0.1667, 0.5, 0.4994], ["Si", 0.3333, 0.8333, 0.4994], ["Si", 0.1667, 1.0, 0.4994], ["Si", 0.3333, 0.3333, 0.4994], ["Si", 0.5, 0.6667, 0.4994], ["Si", 0.5, 0.1667, 0.4994], ["Si", 0.6667, 0.5, 0.4994], ["Si", 0.8333, 0.8333, 0.4994], ["Si", 0.6667, 1.0, 0.4994], ["Si", 0.8333, 0.3333, 0.4994], ["Si", 0.0, 0.6667, 0.4994], ["Si", 0.0, 0.1667, 0.4994], ["C", 0.1667, 0.6667, 0.4853], ["C", 0.3333, 0.0, 0.4853], ["C", 0.1667, 0.1667, 0.4853], ["C", 0.3333, 0.5, 0.4853], ["C", 0.5, 0.8333, 0.4853], ["C", 0.5, 0.3333, 0.4853], ["C", 0.6667, 0.6667, 0.4853], ["C", 0.8333, 0.0, 0.4853], ["C", 0.6667, 0.1667, 0.4853], ["C", 0.8333, 0.5, 0.4853], ["C", 0.0, 0.8333, 0.4853], ["C", 0.0, 0.3333, 0.4853], ["Si", 0.1667, 0.6667, 0.4431], ["Si", 0.3333, 0.0, 0.4431], ["Si", 0.1667, 0.1667, 0.4431], ["Si", 0.3333, 0.5, 0.4431], ["Si", 0.5, 0.8333, 0.4431], ["Si", 0.5, 0.3333, 0.4431], ["Si", 0.6667, 0.6667, 0.4431], ["Si", 0.8333, 0.0, 0.4431], ["Si", 0.6667, 0.1667, 0.4431], ["Si", 0.8333, 0.5, 0.4431], ["Si", 0.0, 0.8333, 0.4431], ["Si", 0.0, 0.3333, 0.4431], ["C", 1.0, 0.5, 0.4292], ["C", 0.1667, 0.8333, 0.4292], ["C", 0.0, 0.0, 0.4292], ["C", 0.1667, 0.3333, 0.4292], ["C", 0.3333, 0.6667, 0.4292], ["C", 0.3333, 0.1667, 0.4292], ["C", 0.5, 0.5, 0.4292], ["C", 0.6667, 0.8333, 0.4292], ["C", 0.5, 1.0, 0.4292], ["C", 0.6667, 0.3333, 0.4292], ["C", 0.8333, 0.6667, 0.4292], ["C", 0.8333, 0.1667, 0.4292], ["Si", 1.0, 0.5, 0.387], ["Si", 0.1667, 0.8333, 0.387], ["Si", 0.0, 0.0, 0.387], ["Si", 0.1667, 0.3333, 0.387], ["Si", 0.3333, 0.6667, 0.387], ["Si", 0.3333, 0.1667, 0.387], ["Si", 0.5, 0.5, 0.387], ["Si", 0.6667, 0.8333, 0.387], ["Si", 0.5, 1.0, 0.387], ["Si", 0.6667, 0.3333, 0.387], ["Si", 0.8333, 0.6667, 0.387], ["Si", 0.8333, 0.1667, 0.387], ["C", 0.1667, 0.6667, 0.3729], ["C", 0.3333, 0.0, 0.3729], ["C", 0.1667, 0.1667, 0.3729], ["C", 0.3333, 0.5, 0.3729], ["C", 0.5, 0.8333, 0.3729], ["C", 0.5, 0.3333, 0.3729], ["C", 0.6667, 0.6667, 0.3729], ["C", 0.8333, 0.0, 0.3729], ["C", 0.6667, 0.1667, 0.3729], ["C", 0.8333, 0.5, 0.3729], ["C", 0.0, 0.8333, 0.3729], ["C", 0.0, 0.3333, 0.3729], ["H", 0.1667, 0.6667, 0.349], ["H", 0.3333, 0.0, 0.349], ["H", 0.1667, 0.1667, 0.349], ["H", 0.3333, 0.5, 0.349], ["H", 0.5, 0.8333, 0.349], ["H", 0.5, 0.3333, 0.349], ["H", 0.6667, 0.6667, 0.349], ["H", 0.8333, 0.0, 0.349], ["H", 0.6667, 0.1667, 0.349], ["H", 0.8333, 0.5, 0.349], ["H", 0.0, 0.8333, 0.349], ["H", 0.0, 0.3333, 0.349], ["Si", 0.9947, 0.495, 0.9989], ["Si", 0.1712, 0.8332, 0.9989], ["Si", 0.0019, 0.9993, 0.9995], ["Si", 0.1644, 0.3315, 0.0], ["Si", 0.3333, 0.6639, 0.9992], ["Si", 0.3318, 0.17, 0.9994], ["Si", 0.5042, 0.499, 0.9991], ["Si", 0.6657, 0.8289, 0.9991], ["Si", 0.501, 0.0004, 0.0003], ["Si", 0.6613, 0.3285, 0.0035], ["Si", 0.8334, 0.6655, 0.9995], ["Si", 0.8306, 0.1662, 0.0017], ["C", 0.1645, 0.6624, 0.0125], ["C", 0.3343, 0.0029, 0.013], ["C", 0.1668, 0.1665, 0.0147], ["C", 0.3357, 0.4993, 0.0125], ["C", 0.4991, 0.8321, 0.0134], ["C", 0.4971, 0.3325, 0.0146], ["C", 0.6666, 0.6646, 0.0144], ["C", 0.8323, 0.9982, 0.013], ["C", 0.664, 0.1635, 0.0157], ["C", 0.8315, 0.4975, 0.014], ["C", 0.0027, 0.8317, 0.0129], ["C", 0.9992, 0.3332, 0.0142], ["Si", 0.1658, 0.6654, 0.0555], ["Si", 0.3332, 0.0008, 0.0557], ["Si", 0.1669, 0.1664, 0.0562], ["Si", 0.3344, 0.5002, 0.0555], ["Si", 0.4999, 0.833, 0.0558], ["Si", 0.4988, 0.3334, 0.0566], ["Si", 0.6663, 0.666, 0.0561], ["Si", 0.8331, 0.9994, 0.0557], ["Si", 0.6657, 0.1654, 0.0571], ["Si", 0.8334, 0.5, 0.0562], ["Si", 0.0008, 0.8331, 0.0555], ["Si", 1.0, 0.3335, 0.0562], ["C", 0.1667, 0.5, 0.0701], ["C", 0.3333, 0.8333, 0.0701], ["C", 0.1667, 1.0, 0.0701], ["C", 0.3333, 0.3333, 0.0701], ["C", 0.5, 0.6667, 0.0701], ["C", 0.5, 0.1667, 0.0701], ["C", 0.6667, 0.5, 0.0701], ["C", 0.8333, 0.8333, 0.0701], ["C", 0.6667, 1.0, 0.0701], ["C", 0.8333, 0.3333, 0.0701], ["C", 0.0, 0.6667, 0.0701], ["C", 0.0, 0.1667, 0.0701], ["Si", 0.1667, 0.5, 0.1124], ["Si", 0.3333, 0.8333, 0.1124], ["Si", 0.1667, 1.0, 0.1124], ["Si", 0.3333, 0.3333, 0.1124], ["Si", 0.5, 0.6667, 0.1124], ["Si", 0.5, 0.1667, 0.1124], ["Si", 0.6667, 0.5, 0.1124], ["Si", 0.8333, 0.8333, 0.1124], ["Si", 0.6667, 1.0, 0.1124], ["Si", 0.8333, 0.3333, 0.1124], ["Si", 0.0, 0.6667, 0.1124], ["Si", 0.0, 0.1667, 0.1124], ["C", 0.1667, 0.6667, 0.1265], ["C", 0.3333, 0.0, 0.1265], ["C", 0.1667, 0.1667, 0.1265], ["C", 0.3333, 0.5, 0.1265], ["C", 0.5, 0.8333, 0.1265], ["C", 0.5, 0.3333, 0.1265], ["C", 0.6667, 0.6667, 0.1265], ["C", 0.8333, 0.0, 0.1265], ["C", 0.6667, 0.1667, 0.1265], ["C", 0.8333, 0.5, 0.1265], ["C", 0.0, 0.8333, 0.1265], ["C", 0.0, 0.3333, 0.1265], ["Si", 0.1667, 0.6667, 0.1686], ["Si", 0.3333, 0.0, 0.1686], ["Si", 0.1667, 0.1667, 0.1686], ["Si", 0.3333, 0.5, 0.1686], ["Si", 0.5, 0.8333, 0.1686], ["Si", 0.5, 0.3333, 0.1686], ["Si", 0.6667, 0.6667, 0.1686], ["Si", 0.8333, 0.0, 0.1686], ["Si", 0.6667, 0.1667, 0.1686], ["Si", 0.8333, 0.5, 0.1686], ["Si", 0.0, 0.8333, 0.1686], ["Si", 0.0, 0.3333, 0.1686], ["C", 1.0, 0.5, 0.1826], ["C", 0.1667, 0.8333, 0.1826], ["C", 0.0, 0.0, 0.1826], ["C", 0.1667, 0.3333, 0.1826], ["C", 0.3333, 0.6667, 0.1826], ["C", 0.3333, 0.1667, 0.1826], ["C", 0.5, 0.5, 0.1826], ["C", 0.6667, 0.8333, 0.1826], ["C", 0.5, 1.0, 0.1826], ["C", 0.6667, 0.3333, 0.1826], ["C", 0.8333, 0.6667, 0.1826], ["C", 0.8333, 0.1667, 0.1826], ["Si", 1.0, 0.5, 0.2248], ["Si", 0.1667, 0.8333, 0.2248], ["Si", 0.0, 0.0, 0.2248], ["Si", 0.1667, 0.3333, 0.2248], ["Si", 0.3333, 0.6667, 0.2248], ["Si", 0.3333, 0.1667, 0.2248], ["Si", 0.5, 0.5, 0.2248], ["Si", 0.6667, 0.8333, 0.2248], ["Si", 0.5, 1.0, 0.2248], ["Si", 0.6667, 0.3333, 0.2248], ["Si", 0.8333, 0.6667, 0.2248], ["Si", 0.8333, 0.1667, 0.2248], ["C", 0.1667, 0.6667, 0.2389], ["C", 0.3333, 0.0, 0.2389], ["C", 0.1667, 0.1667, 0.2389], ["C", 0.3333, 0.5, 0.2389], ["C", 0.5, 0.8333, 0.2389], ["C", 0.5, 0.3333, 0.2389], ["C", 0.6667, 0.6667, 0.2389], ["C", 0.8333, 0.0, 0.2389], ["C", 0.6667, 0.1667, 0.2389], ["C", 0.8333, 0.5, 0.2389], ["C", 0.0, 0.8333, 0.2389], ["C", 0.0, 0.3333, 0.2389], ["H", 0.1667, 0.6667, 0.2628], ["H", 0.3333, 0.0, 0.2628], ["H", 0.1667, 0.1667, 0.2628], ["H", 0.3333, 0.5, 0.2628], ["H", 0.5, 0.8333, 0.2628], ["H", 0.5, 0.3333, 0.2628], ["H", 0.6667, 0.6667, 0.2628], ["H", 0.8333, 0.0, 0.2628], ["H", 0.6667, 0.1667, 0.2628], ["H", 0.8333, 0.5, 0.2628], ["H", 0.0, 0.8333, 0.2628], ["H", 0.0, 0.3333, 0.2628], ["Al", 0.5272, 0.4389, 0.7798], ["Al", 0.6697, 0.6391, 0.6673], ["Al", 0.5067, 0.778, 0.8711], ["O", 0.3349, 0.197, 0.9615], ["O", 0.0212, 0.012, 0.964], ["Al", 0.8705, 0.0885, 0.6723], ["Ta", 0.0477, 0.8841, 0.8425], ["O", 0.5002, 0.1, 0.8878], ["Al", 0.1261, 0.1833, 0.8191], ["O", 0.6805, 0.8098, 0.8575], ["O", 0.6512, 0.4869, 0.6903], ["O", 0.6394, 0.5492, 0.7481], ["O", 0.9057, 0.5998, 0.7577], ["O", 0.7513, 0.2314, 0.8009], ["Ta", 0.2505, 0.4893, 0.7779], ["O", 0.9664, 0.4748, 0.9616], ["O", 0.378, 0.6688, 0.649], ["O", 0.8228, 0.1777, 0.647], ["O", 0.6745, 0.3158, 0.731], ["O", 0.0192, 0.2383, 0.6904], ["O", 0.5002, 0.9982, 0.9628], ["Ta", 0.5861, 0.0473, 0.8193], ["O", 0.8589, 0.8026, 0.7986], ["O", 0.4469, 0.8225, 0.7086], ["O", 0.9966, 0.0506, 0.6497], ["O", 0.1263, 0.7806, 0.7917], ["O", 0.3245, 0.1544, 0.6481], ["O", 0.5282, 0.4947, 0.9612], ["O", 0.7756, 0.4058, 0.8621], ["O", 0.3865, 0.5362, 0.7472], ["O", 0.6808, 0.6565, 0.9083], ["Al", 0.535, 0.8425, 0.6736], ["Al", 0.557, 0.6428, 0.7318], ["O", 0.019, 0.5211, 0.65], ["Ta", 0.4709, 0.1378, 0.7393], ["O", 0.7124, 0.0707, 0.8567], ["Al", 0.276, 0.7925, 0.8168], ["Al", 0.8064, 0.9862, 0.8391], ["O", 0.256, 0.2887, 0.8483], ["Al", 0.3548, 0.509, 0.6726], ["O", 0.9795, 0.0103, 0.8532], ["Al", 0.1453, 0.1716, 0.9465], ["O", 0.5382, 0.8791, 0.9061], ["O", 0.3456, 0.3419, 0.6882], ["Al", 0.8991, 0.2172, 0.784], ["O", 0.4087, 0.9569, 0.7991], ["Al", 0.2866, 0.9923, 0.6734], ["O", 0.4515, 0.2599, 0.7664], ["O", 0.8442, 0.0739, 0.7569], ["O", 0.4381, 0.8788, 0.8492], ["Al", 0.039, 0.4179, 0.683], ["O", 0.9279, 0.5378, 0.8103], ["O", 0.1528, 0.8379, 0.6485], ["Al", 0.168, 0.1979, 0.6753], ["Al", 0.4999, 0.332, 0.9397], ["Al", 0.1521, 0.9421, 0.7755], ["O", 0.4414, 0.142, 0.6964], ["Al", 0.0511, 0.5856, 0.7784], ["O", 0.4137, 0.2923, 0.9022], ["Al", 0.6846, 0.6741, 0.9455], ["O", 0.6394, 0.3076, 0.9666], ["O", 0.2198, 0.5355, 0.6943], ["O", 0.5736, 0.0463, 0.7487], ["O", 0.2682, 0.8237, 0.9052], ["O", 0.8108, 0.1836, 0.9659], ["Al", 0.841, 0.6294, 0.7936], ["Al", 0.7095, 0.6683, 0.871], ["Al", 0.6755, 0.9746, 0.7333], ["O", 0.3915, 0.5992, 0.8648], ["O", 0.5086, 0.5043, 0.6461], ["Al", 0.3255, 0.9381, 0.874], ["O", 0.3355, 0.6709, 0.9617], ["Ta", 0.3615, 0.8346, 0.9403], ["O", 0.1842, 0.8128, 0.8478], ["O", 0.0066, 0.921, 0.7508], ["O", 0.9436, 0.1417, 0.8147], ["Al", 0.2385, 0.1954, 0.8836], ["O", 0.677, 0.9456, 0.807], ["O", 0.7163, 0.9833, 0.6943], ["O", 0.1587, 0.3225, 0.9643], ["O", 0.5572, 0.2153, 0.8356], ["O", 0.6696, 0.8156, 0.6483], ["O", 0.8234, 0.6617, 0.9637], ["O", 0.5689, 0.4822, 0.858], ["O", 0.6778, 0.8157, 0.746], ["Ta", 0.7844, 0.5081, 0.7226], ["O", 0.5403, 0.6526, 0.6922], ["Al", 0.0061, 0.676, 0.6736], ["O", 0.1983, 0.631, 0.7514], ["Al", 0.2647, 0.6987, 0.7158], ["O", 0.4293, 0.4995, 0.8034], ["O", 0.8348, 0.6655, 0.6482], ["Al", 0.8441, 0.9057, 0.7678], ["O", 0.2443, 0.6172, 0.8069], ["O", 0.1464, 0.0308, 0.808], ["O", 0.6632, 0.3653, 0.9167], ["O", 0.1184, 0.1743, 0.9098], ["O", 0.267, 0.9867, 0.7441], ["Al", 0.7595, 0.3826, 0.8218], ["Al", 0.4054, 0.4745, 0.8435], ["O", 0.6748, 0.4727, 0.8024], ["Ta", 0.5848, 0.3148, 0.8744], ["O", 0.4745, 0.9607, 0.6508], ["Al", 0.6453, 0.0613, 0.8931], ["O", 0.0262, 0.3998, 0.7743], ["O", 0.6581, 0.8058, 0.9633], ["O", 0.1855, 0.2937, 0.7867], ["O", 0.1971, 0.3544, 0.6476], ["O", 0.7923, 0.2097, 0.9098], ["O", 0.8833, 0.7209, 0.856], ["O", 0.1751, 0.7942, 0.6999], ["O", 0.2169, 0.0264, 0.8704], ["O", 0.9392, 0.4971, 0.7004], ["Al", 0.0766, 0.8859, 0.7175], ["O", 0.6221, 0.3127, 0.6481], ["Al", 0.4947, 0.3143, 0.6739], ["Ta", 0.8013, 0.3229, 0.9416], ["O", 0.9124, 0.7282, 0.702], ["O", 0.1535, 0.032, 0.6919], ["O", 0.2089, 0.8367, 0.9629]]}, "definitions": "The barrier for holes is the channel's valence edge less the insulator's, and that for electrons is the insulator's conduction edge less the channel's. By our own rule, the glass's valence edge passes over one filled level for every 20 anions, which in oxides usually puts it 0.2 to 0.7 eV under the highest, and with nitrogen can put it further. Its conduction edge passes over up to as many empty levels that are spread over fewer than ten atoms.", "run_times": ["r²SCAN and HSE06 on the channel's crystal (8 atoms): 8 s on 16 vCPUs (Intel Xeon).", "melt, quench and vibrations of the glass with PET-MAD, 6 runs (119 atoms): 1,177 to 2,408 s each on 4 vCPUs (AMD EPYC, Intel Xeon).", "r²SCAN relaxation of the glass in the DFT code, 6 runs (119 atoms): 113 to 443 s each on 16 vCPUs (AMD EPYC, Intel Xeon).", "levels of the glass in the DFT code, once with HSE06 and twice with dielectric-dependent PBE0, 6 runs (119 atoms): 193 to 352 s each on 16 vCPUs (AMD EPYC, Intel Xeon).", "melt and quench of the insulator on the channel with PET-MAD, 10 runs (288 atoms): 744 to 1,725 s each on 16 vCPUs (AMD EPYC, Intel Xeon).", "r²SCAN relaxation of the stack in the DFT code, 10 runs (384 atoms): 143 to 605 s each on 16 vCPUs (AMD EPYC, Intel Xeon)."]}